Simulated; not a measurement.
{"material": "ScSe on β-Ga₂O₃(001)", "family": "contacts to zinc oxide and gallium oxide", "design": {"semiconductor": "beta-Ga2O3", "face": "(001)", "contact": "ScSe"}, "name": "ScSe on β-Ga₂O₃(001)", "semiconductor": "beta-Ga2O3", "semiconductor_face": "(001)", "contact": "ScSe", "contact_structure": "relaxed from COD 1537916", "contact_space_group": "Fm-3m", "spin": "none, so any magnetic order is left out", "terminating_element": null, "segregated_element": null, "method": "Periodic cells of alternating semiconductor and contact, each with two interfaces and its own orientation of the contact, which takes the strain. The learned potential PET-MAD chose each cell's endings and arrangement. The DFT code then relaxed all but the semiconductor's middle in r²SCAN (PAW, 480 eV). A barrier joins r²SCAN's Fermi level to the bulk's HSE06 band edges through the electrostatic potential in that middle. It and the interface energy are means of the cell's two interfaces. The interface energy is against the bulk semiconductor and the strained contact, whose strain energy is the learned potential's, at the chemical potentials given, which are in the middle of any range that is left free, and against the pure element for any added atoms. That with no reservoir has each cell at the potentials that favour it least, of those that the two crystals allow. A relaxation has settled once its forces are under 0.12 eV/Å and the next step promises under 0.03 eV, or once they are under 0.35 eV/Å and two steps have gained under 0.03 eV.", "check_against_measurements": {"summary": "This method failed its comparison with measurements on such contacts. Against published electron barriers of 28 contacts on ZnO and β-Ga₂O₃, it was 0.57 eV off (root mean square), and 0.28 eV too low on average. The difference between two contacts was 0.75 eV off, which is worse than the 0.25 eV of predicting none, as it makes barriers vary with the metal far more than measured ones do. Compounds and interface energies are unchecked. That comparison came before the search was made to favour stoichiometric faces, and a rerun of most of its cases was still worse than predicting none. The calculated gaps of ZnO and β-Ga₂O₃ are only 2.50 and 4.19 eV, against a measured 3.35 (as quoted in Allen's thesis, University of Canterbury, 2008) and 4.88 (as quoted by Mock et al., Physical Review B 96, 245205, 2017), so hole barriers are probably too low. So these values are this method's, and aren't known to be a real contact's.", "properties": {}}, "notes": ["every interface is clean and at 0 K; the search lets the outer 3 to 4 Å of each crystal mix, which for a reactive metal can take up most or all of the contact, as that may be only 11 Å thick", "the search is short and can miss the lowest arrangement, and the barriers have no image lowering or band bending", "the k-mesh is shifted to leave out the zone's centre, so states at a band's very edge aren't sampled; a negative barrier means that the Fermi level lies in the band, and its size is rough", "in choosing the cells, any more or less O than a stoichiometric face has was priced at whichever end of the semiconductor's range of chemical potentials favours it least"], "caution": "Some of these results are doubtful; see the notes after them.", "electron_barrier_eV": -0.13, "hole_barrier_eV": 4.32, "hse06_band_gap_eV": 4.19, "interface_energy_J_per_m2": -3.16, "interface_energy_with_no_reservoir_J_per_m2": -1.09, "values_are": "means over the cells", "cells_without_a_result": 0, "barrier_standard_error_eV": 0.19, "barrier_standard_error_is": "from the 0.27 eV by which such a contact's cells usually scatter", "chemical_potentials_against_the_elements_eV": {"Ga": -2.61, "O": -1.74, "Sc": -1.82, "Se": -1.82}, "cells": [{"contact_face": "(311)", "contact_strains_percent": [6.5, -5.7], "area_angstrom2": 74.5, "formula": "Ga64O107Sc24Se22", "electron_barrier_eV": -0.13, "hole_barrier_eV": 4.32, "interface_energy_J_per_m2": -3.57, "k_mesh": [4, 2, 1], "largest_force_eV_per_angstrom": 0.071, "relaxation_settled": true, "thickest_mixed_layer_angstrom": 0.8, "contact_atoms": 46, "contact_atoms_over_3.6_angstrom_from_the_semiconductors": 25, "structure_from_the_learned_potential": {"lattice_angstrom": [[-1.519, 6.128, 0.0], [-12.153, 0.0, 0.0], [-2.137, -2.911, 38.377]], "species": ["Se", "Se", "Se", "Se", "Se", "Se", "O", "Sc", "O", "Sc", "Sc", "Sc", "Sc", "Sc", "O", "O", "O", "O", "O", "O", "O", "O", "Ga", "O", "Ga", "O", "Ga", "Ga", "O", "O", "Ga", "Ga", "Ga", "Ga", "O", "O", "O", "O", "O", "O", "O", "O", "Ga", "Ga", "Ga", "Ga", "O", "O", "O", "O", "Ga", "Ga", "Ga", "Ga", "O", "O", "O", "O", "O", "O", "O", "O", "Ga", "Ga", "Ga", "Ga", "O", "O", "O", "O", "Ga", "Ga", "Ga", "Ga", "O", "O", "O", "O", "O", "O", "O", "O", "Ga", "Ga", "Ga", "Ga", "O", "O", "O", "O", "Ga", "Ga", "Ga", "Ga", "O", "O", "O", "O", "O", "O", "O", "O", "Ga", "Ga", "Ga", "Ga", "O", "O", "O", "O", "Ga", "Ga", "Ga", "Ga", "O", "O", "O", "O", "O", "O", "O", "O", "Ga", "Ga", "Ga", "Ga", "O", "O", "O", "O", "Ga", "Ga", "Ga", "Ga", "O", "O", "O", "O", "O", "O", "O", "O", "Ga", "Ga", "Ga", "Ga", "O", "O", "O", "O", "Ga", "Ga", "Ga", "Ga", "O", "O", "O", "O", "O", "O", "O", "O", "Ga", "Ga", "Ga", "Ga", "O", "O", "Ga", "Ga", "O", "Ga", "O", "Ga", "O", "O", "O", "O", "O", "O", "O", "O", "Sc", "Sc", "Sc", "Sc", "Sc", "O", "Sc", "Se", "Se", "Se", "Se", "Se", "Se", "Se", "Sc", "Sc", "Sc", "Se", "Se", "Se", "Sc", "Sc", "Sc", "Se", "Se", "Se", "Sc", "Sc", "Sc", "Se", "Se", "Se", "Sc", "Sc", "Sc"], "cartesian_positions_angstrom": [[-9.867, 0.548, -15.834], [-6.314, 2.621, -15.629], [-2.801, 4.536, -15.629], [-11.706, 3.321, -14.267], [-8.207, 5.578, -14.055], [-3.126, 0.979, -13.748], [-12.014, 0.252, -13.044], [-9.34, 3.355, -13.04], [-9.038, 1.389, -12.789], [-2.813, 5.008, -12.652], [-11.694, 5.791, -12.518], [-6.145, 5.087, -12.433], [-0.891, 1.817, -12.396], [-7.18, 1.336, -12.167], [-7.473, 3.483, -11.948], [-4.528, 4.059, -11.952], [-1.561, 3.733, -11.828], [-10.496, 4.166, -11.721], [-1.489, 0.198, -10.928], [-4.682, 0.004, -10.79], [-7.561, 0.193, -10.654], [-10.598, 0.052, -10.632], [-4.546, 3.323, -10.243], [-12.171, 2.305, -10.196], [-10.647, 3.391, -10.075], [-6.073, 2.287, -10.103], [-7.613, 3.342, -10.047], [-1.575, 3.332, -10.018], [-3.075, 2.269, -9.978], [-9.141, 2.352, -9.879], [-3.04, 0.367, -9.676], [-12.142, 0.41, -9.554], [-9.117, 0.44, -9.47], [-6.07, 0.416, -9.432], [-4.538, 4.666, -8.952], [-1.543, 4.685, -8.83], [-7.602, 4.664, -8.816], [-10.637, 4.683, -8.775], [-1.514, 0.619, -8.227], [-4.548, 0.589, -8.171], [-10.659, 0.628, -8.119], [-7.589, 0.62, -8.094], [-3.04, 4.851, -7.426], [-6.066, 4.84, -7.412], [-12.154, 4.869, -7.374], [-9.127, 4.848, -7.361], [-12.166, 2.925, -7.253], [-6.065, 2.912, -7.244], [-3.033, 2.922, -7.213], [-9.118, 2.936, -7.14], [-1.52, 1.923, -6.835], [-4.544, 1.933, -6.828], [-10.647, 1.958, -6.796], [-7.592, 1.965, -6.781], [-1.533, 5.207, -6.278], [-10.643, 5.225, -6.255], [-7.58, 5.196, -6.277], [-4.551, 5.193, -6.302], [-10.641, 1.491, -5.047], [-7.589, 1.482, -5.041], [-4.558, 1.488, -5.066], [-1.52, 1.486, -5.072], [-1.519, 4.751, -4.484], [-10.634, 4.751, -4.484], [-7.596, 4.751, -4.484], [-4.557, 4.751, -4.484], [-12.153, 3.757, -4.196], [-9.115, 3.757, -4.196], [-6.076, 3.757, -4.196], [-3.038, 3.757, -4.196], [-12.153, 1.848, -3.866], [-9.115, 1.848, -3.866], [-6.076, 1.848, -3.866], [-3.038, 1.848, -3.866], [-1.519, 6.085, -3.178], [-10.634, 6.085, -3.178], [-7.596, 6.085, -3.178], [-4.557, 6.085, -3.178], [-10.634, 2.013, -2.462], [-7.596, 2.013, -2.462], [-4.557, 2.013, -2.462], [-1.519, 2.013, -2.462], [-10.634, 0.123, -1.775], [-7.596, 0.123, -1.775], [-4.557, 0.123, -1.775], [-1.519, 0.123, -1.775], [-12.153, 4.341, -1.445], [-9.115, 4.341, -1.445], [-6.076, 4.341, -1.445], [-3.038, 4.341, -1.445], [-10.634, 3.348, -1.156], [-7.596, 3.348, -1.156], [-4.557, 3.348, -1.156], [-1.519, 3.348, -1.156], [-12.153, 0.476, -0.616], [-9.115, 0.476, -0.616], [-6.076, 0.476, -0.616], [-3.038, 0.476, -0.616], [-10.634, 2.88, 0.616], [-7.596, 2.88, 0.616], [-4.557, 2.88, 0.616], [-1.519, 2.88, 0.616], [-12.153, 0.008, 1.156], [-9.115, 0.008, 1.156], [-6.076, 0.008, 1.156], [-3.038, 0.008, 1.156], [-12.153, 5.143, 1.445], [-9.115, 5.143, 1.445], [-6.076, 5.143, 1.445], [-3.038, 5.143, 1.445], [-12.153, 3.233, 1.775], [-9.115, 3.233, 1.775], [-6.076, 3.233, 1.775], [-3.038, 3.233, 1.775], [-12.153, 1.343, 2.462], [-9.115, 1.343, 2.462], [-6.076, 1.343, 2.462], [-3.038, 1.343, 2.462], [-10.634, 3.399, 3.178], [-7.596, 3.399, 3.178], [-4.557, 3.399, 3.178], [-1.519, 3.399, 3.178], [-10.634, 1.509, 3.866], [-7.596, 1.509, 3.866], [-4.557, 1.509, 3.866], [-1.519, 1.509, 3.866], [-12.153, 5.727, 4.196], [-9.115, 5.727, 4.196], [-6.076, 5.727, 4.196], [-3.038, 5.727, 4.196], [-10.634, 4.734, 4.484], [-7.596, 4.734, 4.484], [-4.557, 4.734, 4.484], [-1.519, 4.734, 4.484], [-12.146, 1.867, 5.052], [-9.114, 1.864, 5.077], [-6.076, 1.869, 5.068], [-3.044, 1.879, 5.046], [-10.624, 4.292, 6.285], [-7.601, 4.295, 6.302], [-4.576, 4.284, 6.281], [-1.509, 4.265, 6.265], [-3.032, 1.404, 6.786], [-12.141, 1.41, 6.801], [-6.084, 1.415, 6.821], [-9.114, 1.415, 6.835], [-1.515, 0.424, 7.151], [-7.593, 0.436, 7.23], [-4.558, 0.453, 7.249], [-10.63, 0.433, 7.272], [-3.026, 4.639, 7.359], [-6.091, 4.653, 7.409], [-12.154, 4.617, 7.393], [-9.115, 4.637, 7.423], [-12.127, 2.736, 8.126], [-3.043, 2.745, 8.113], [-6.095, 2.747, 8.183], [-9.11, 2.738, 8.208], [-4.56, 4.812, 8.808], [-1.537, 4.818, 8.806], [-10.603, 4.82, 8.84], [-7.569, 4.811, 8.931], [-4.564, 2.94, 9.416], [-10.621, 2.946, 9.536], [-1.537, 2.952, 9.529], [-7.582, 2.954, 9.643], [-1.519, 1.035, 9.878], [-7.588, 1.051, 10.045], [-4.534, 6.133, 10.032], [-1.518, 6.161, 10.065], [-4.564, 1.052, 10.106], [-10.607, 6.127, 10.096], [-10.605, 1.07, 10.243], [-7.616, 6.136, 10.221], [-12.158, 3.321, 10.611], [-3.128, 3.158, 10.702], [-9.108, 3.265, 10.826], [-5.938, 3.262, 10.827], [-1.598, 5.392, 11.721], [-4.712, 5.909, 11.912], [-10.721, 5.582, 11.907], [-7.611, 5.462, 11.963], [-3.753, 1.952, 12.107], [-12.293, 4.059, 12.416], [-6.035, 4.368, 12.434], [-9.228, 4.316, 12.551], [-9.982, 1.306, 12.708], [-10.68, 3.07, 13.108], [-2.943, 5.744, 13.081], [-1.586, 2.077, 13.361], [-7.63, 2.274, 13.796], [-4.316, 3.809, 14.26], [-12.749, 5.978, 14.499], [-9.453, 4.97, 16.023], [-4.542, 0.757, 16.091], [-0.898, 2.872, 16.359], [-12.02, 5.207, 16.823], [-3.5, 3.1, 16.752], [-7.132, 1.322, 16.317], [-6.203, 3.494, 17.757], [-9.672, 1.534, 17.767], [-2.697, 5.587, 17.732], [-8.816, 3.992, 18.449], [-12.363, 1.86, 18.57], [-5.382, 5.953, 18.462], [-2.976, 2.257, 19.361], [-6.441, 0.201, 19.492], [-11.483, 4.351, 19.393], [-5.61, 2.608, 20.338], [-9.052, 0.627, 20.328], [-2.077, 4.708, 20.242], [-11.743, 0.988, 21.042], [-4.739, 5.054, 20.986], [-8.256, 3.064, 21.008], [-2.358, 1.399, 21.922], [-7.37, 5.339, 22.254], [-10.962, 3.496, 21.93]]}, "structure_relaxed_in_r2scan": {"lattice_angstrom": [[-1.519, 6.128, 0.0], [-12.153, 0.0, 0.0], [-2.074, -2.971, 38.26]], "species": ["Se", "Se", "Se", "Se", "Se", "Se", "O", "Sc", "O", "Sc", "Sc", "Sc", "Sc", "Sc", "O", "O", "O", "O", "O", "O", "O", "O", "Ga", "O", "Ga", "O", "Ga", "Ga", "O", "O", "Ga", "Ga", "Ga", "Ga", "O", "O", "O", "O", "O", "O", "O", "O", "Ga", "Ga", "Ga", "Ga", "O", "O", "O", "O", "Ga", "Ga", "Ga", "Ga", "O", "O", "O", "O", "O", "O", "O", "O", "Ga", "Ga", "Ga", "Ga", "O", "O", "O", "O", "Ga", "Ga", "Ga", "Ga", "O", "O", "O", "O", "O", "O", "O", "O", "Ga", "Ga", "Ga", "Ga", "O", "O", "O", "O", "Ga", "Ga", "Ga", "Ga", "O", "O", "O", "O", "O", "O", "O", "O", "Ga", "Ga", "Ga", "Ga", "O", "O", "O", "O", "Ga", "Ga", "Ga", "Ga", "O", "O", "O", "O", "O", "O", "O", "O", "Ga", "Ga", "Ga", "Ga", "O", "O", "O", "O", "Ga", "Ga", "Ga", "Ga", "O", "O", "O", "O", "O", "O", "O", "O", "Ga", "Ga", "Ga", "Ga", "O", "O", "O", "O", "Ga", "Ga", "Ga", "Ga", "O", "O", "O", "O", "O", "O", "O", "O", "Ga", "Ga", "Ga", "Ga", "O", "O", "Ga", "Ga", "O", "Ga", "O", "Ga", "O", "O", "O", "O", "O", "O", "O", "O", "Sc", "Sc", "Sc", "Sc", "Sc", "O", "Sc", "Se", "Se", "Se", "Se", "Se", "Se", "Se", "Sc", "Sc", "Sc", "Se", "Se", "Se", "Sc", "Sc", "Sc", "Se", "Se", "Se", "Sc", "Sc", "Sc", "Se", "Se", "Se", "Sc", "Sc", "Sc"], "cartesian_positions_angstrom": [[-9.91, 0.545, -15.727], [-6.363, 2.646, -15.523], [-2.868, 4.545, -15.566], [-11.768, 3.366, -14.174], [-8.223, 5.589, -14.013], [-3.17, 0.962, -13.678], [-12.044, 0.231, -13.002], [-9.36, 3.358, -13.096], [-9.064, 1.401, -12.74], [-2.823, 4.952, -12.77], [-11.703, 5.779, -12.589], [-6.14, 5.095, -12.443], [-0.961, 1.8, -12.444], [-7.204, 1.354, -12.221], [-7.465, 3.481, -11.927], [-4.522, 4.07, -11.926], [-1.605, 3.712, -11.81], [-10.435, 4.194, -11.708], [-1.485, 0.196, -10.883], [-4.654, -0.023, -10.741], [-7.541, 0.241, -10.642], [-10.584, 0.036, -10.642], [-4.527, 3.334, -10.238], [-12.152, 2.315, -10.159], [-10.632, 3.398, -10.096], [-6.044, 2.308, -10.04], [-7.603, 3.333, -10.053], [-1.559, 3.33, -10.021], [-3.069, 2.279, -9.912], [-9.136, 2.359, -9.826], [-3.023, 0.368, -9.698], [-12.136, 0.401, -9.605], [-9.11, 0.438, -9.509], [-6.054, 0.424, -9.447], [-4.529, 4.671, -8.91], [-1.533, 4.683, -8.814], [-7.604, 4.662, -8.803], [-10.627, 4.685, -8.765], [-1.499, 0.614, -8.194], [-4.558, 0.592, -8.139], [-10.65, 0.625, -8.111], [-7.582, 0.618, -8.077], [-3.038, 4.866, -7.437], [-6.061, 4.853, -7.422], [-12.151, 4.883, -7.394], [-9.123, 4.858, -7.378], [-12.161, 2.937, -7.198], [-6.065, 2.93, -7.18], [-3.029, 2.936, -7.149], [-9.115, 2.948, -7.081], [-1.517, 1.924, -6.838], [-4.543, 1.94, -6.829], [-10.642, 1.956, -6.807], [-7.592, 1.964, -6.786], [-1.527, 5.209, -6.264], [-10.641, 5.227, -6.244], [-7.58, 5.196, -6.263], [-4.548, 5.199, -6.283], [-10.64, 1.503, -5.034], [-7.59, 1.495, -5.024], [-4.557, 1.502, -5.046], [-1.518, 1.5, -5.051], [-1.519, 4.751, -4.484], [-10.634, 4.751, -4.484], [-7.596, 4.751, -4.484], [-4.557, 4.751, -4.484], [-12.153, 3.757, -4.196], [-9.115, 3.757, -4.196], [-6.076, 3.757, -4.196], [-3.038, 3.757, -4.196], [-12.153, 1.848, -3.866], [-9.115, 1.848, -3.866], [-6.076, 1.848, -3.866], [-3.038, 1.848, -3.866], [-1.519, 6.085, -3.178], [-10.634, 6.085, -3.178], [-7.596, 6.085, -3.178], [-4.557, 6.085, -3.178], [-10.634, 2.013, -2.462], [-7.596, 2.013, -2.462], [-4.557, 2.013, -2.462], [-1.519, 2.013, -2.462], [-10.634, 0.123, -1.775], [-7.596, 0.123, -1.775], [-4.557, 0.123, -1.775], [-1.519, 0.123, -1.775], [-12.153, 4.341, -1.445], [-9.115, 4.341, -1.445], [-6.076, 4.341, -1.445], [-3.038, 4.341, -1.445], [-10.634, 3.348, -1.156], [-7.596, 3.348, -1.156], [-4.557, 3.348, -1.156], [-1.519, 3.348, -1.156], [-12.153, 0.476, -0.616], [-9.115, 0.476, -0.616], [-6.076, 0.476, -0.616], [-3.038, 0.476, -0.616], [-10.634, 2.88, 0.616], [-7.596, 2.88, 0.616], [-4.557, 2.88, 0.616], [-1.519, 2.88, 0.616], [-12.153, 0.008, 1.156], [-9.115, 0.008, 1.156], [-6.076, 0.008, 1.156], [-3.038, 0.008, 1.156], [-12.153, 5.143, 1.445], [-9.115, 5.143, 1.445], [-6.076, 5.143, 1.445], [-3.038, 5.143, 1.445], [-12.153, 3.233, 1.775], [-9.115, 3.233, 1.775], [-6.076, 3.233, 1.775], [-3.038, 3.233, 1.775], [-12.153, 1.343, 2.462], [-9.115, 1.343, 2.462], [-6.076, 1.343, 2.462], [-3.038, 1.343, 2.462], [-10.634, 3.399, 3.178], [-7.596, 3.399, 3.178], [-4.557, 3.399, 3.178], [-1.519, 3.399, 3.178], [-10.634, 1.509, 3.866], [-7.596, 1.509, 3.866], [-4.557, 1.509, 3.866], [-1.519, 1.509, 3.866], [-12.153, 5.727, 4.196], [-9.115, 5.727, 4.196], [-6.076, 5.727, 4.196], [-3.038, 5.727, 4.196], [-10.634, 4.734, 4.484], [-7.596, 4.734, 4.484], [-4.557, 4.734, 4.484], [-1.519, 4.734, 4.484], [-12.15, 1.864, 5.026], [-9.114, 1.858, 5.047], [-6.076, 1.861, 5.044], [-3.043, 1.869, 5.025], [-10.626, 4.297, 6.273], [-7.604, 4.302, 6.284], [-4.576, 4.293, 6.27], [-1.514, 4.268, 6.251], [-3.036, 1.418, 6.79], [-12.149, 1.428, 6.801], [-6.086, 1.425, 6.822], [-9.12, 1.432, 6.833], [-1.519, 0.428, 7.094], [-7.598, 0.442, 7.168], [-4.559, 0.453, 7.192], [-10.638, 0.434, 7.177], [-3.027, 4.644, 7.376], [-6.098, 4.654, 7.419], [-12.153, 4.627, 7.411], [-9.12, 4.647, 7.443], [-12.143, 2.756, 8.103], [-3.057, 2.752, 8.103], [-6.089, 2.755, 8.16], [-9.114, 2.759, 8.17], [-4.558, 4.823, 8.803], [-1.555, 4.823, 8.784], [-10.623, 4.853, 8.835], [-7.571, 4.841, 8.883], [-4.578, 2.945, 9.442], [-10.62, 2.959, 9.559], [-1.545, 2.959, 9.544], [-7.591, 2.972, 9.643], [-1.529, 1.037, 9.852], [-7.603, 1.061, 10.024], [-4.551, 6.144, 10.046], [-1.525, 6.168, 10.069], [-4.584, 1.054, 10.094], [-10.634, 6.151, 10.146], [-10.629, 1.068, 10.087], [-7.634, 6.141, 10.226], [-12.168, 3.35, 10.592], [-3.129, 3.134, 10.701], [-9.114, 3.368, 10.744], [-5.974, 3.315, 10.767], [-1.615, 5.35, 11.69], [-4.71, 5.907, 11.913], [-10.725, 5.624, 11.96], [-7.607, 5.451, 11.945], [-3.7, 1.94, 12.163], [-12.263, 4.052, 12.432], [-6.045, 4.336, 12.459], [-9.193, 4.275, 12.569], [-9.795, 1.242, 13.093], [-10.644, 2.982, 13.008], [-2.926, 5.701, 13.084], [-1.522, 2.058, 13.346], [-7.558, 2.395, 13.796], [-4.271, 3.739, 14.234], [-12.811, 5.851, 14.533], [-9.471, 4.921, 15.964], [-4.494, 0.712, 16.064], [-0.926, 2.82, 16.331], [-11.977, 5.116, 16.899], [-3.524, 3.074, 16.852], [-7.009, 1.116, 16.829], [-6.193, 3.521, 17.677], [-9.705, 1.499, 17.717], [-2.69, 5.566, 17.72], [-8.828, 3.936, 18.456], [-12.346, 1.808, 18.558], [-5.377, 5.938, 18.482], [-2.963, 2.239, 19.35], [-6.455, 0.178, 19.395], [-11.503, 4.295, 19.372], [-5.656, 2.601, 20.223], [-9.053, 0.577, 20.243], [-2.08, 4.68, 20.213], [-11.753, 0.934, 21.041], [-4.742, 5.006, 20.994], [-8.264, 2.999, 20.998], [-2.377, 1.372, 21.807], [-7.378, 5.282, 22.052], [-10.922, 3.451, 21.808]]}}, {"contact_face": "(311)", "contact_strains_percent": [6.5, -5.7], "area_angstrom2": 74.5, "formula": "Ga64O104Sc22Se21", "electron_barrier_eV": -0.12, "hole_barrier_eV": 4.31, "interface_energy_J_per_m2": -2.75, "k_mesh": [4, 2, 1], "largest_force_eV_per_angstrom": 0.045, "relaxation_settled": true, "thickest_mixed_layer_angstrom": 0.0, "contact_atoms": 43, "contact_atoms_over_3.6_angstrom_from_the_semiconductors": 21, "structure_from_the_learned_potential": {"lattice_angstrom": [[-1.519, 6.128, 0.0], [-12.153, 0.0, 0.0], [2.67, -0.204, 37.062]], "species": ["Se", "Se", "Se", "Se", "Se", "Se", "Sc", "Sc", "Sc", "Sc", "Sc", "O", "O", "O", "O", "O", "O", "O", "O", "Ga", "Ga", "Ga", "Ga", "O", "O", "O", "O", "Ga", "Ga", "Ga", "Ga", "O", "O", "O", "O", "O", "O", "O", "O", "Ga", "Ga", "Ga", "Ga", "O", "O", "O", "O", "Ga", "Ga", "Ga", "Ga", "O", "O", "O", "O", "O", "O", "O", "O", "Ga", "Ga", "Ga", "Ga", "O", "O", "O", "O", "Ga", "Ga", "Ga", "Ga", "O", "O", "O", "O", "O", "O", "O", "O", "Ga", "Ga", "Ga", "Ga", "O", "O", "O", "O", "Ga", "Ga", "Ga", "Ga", "O", "O", "O", "O", "O", "O", "O", "O", "Ga", "Ga", "Ga", "Ga", "O", "O", "O", "O", "Ga", "Ga", "Ga", "Ga", "O", "O", "O", "O", "O", "O", "O", "O", "Ga", "Ga", "Ga", "Ga", "O", "O", "O", "O", "Ga", "Ga", "Ga", "Ga", "O", "O", "O", "O", "O", "O", "O", "O", "Ga", "Ga", "Ga", "Ga", "O", "O", "O", "O", "Ga", "Ga", "Ga", "Ga", "O", "O", "O", "O", "O", "O", "O", "O", "Ga", "Ga", "Ga", "Ga", "O", "O", "O", "Ga", "O", "Ga", "Ga", "Ga", "O", "O", "O", "O", "O", "O", "O", "O", "Sc", "Sc", "Sc", "Sc", "Sc", "Se", "Se", "Se", "Se", "Se", "Se", "Sc", "Sc", "Sc", "Se", "Se", "Se", "Sc", "Sc", "Sc", "Se", "Se", "Se", "Sc", "Sc", "Sc", "Se", "Se", "Se", "Sc", "Sc", "Sc"], "cartesian_positions_angstrom": [[-7.167, 4.315, -15.326], [-11.295, 4.288, -15.303], [-3.229, 4.282, -15.207], [-7.57, 1.138, -13.784], [-3.771, 0.917, -13.545], [-11.618, 0.73, -13.542], [-5.851, 3.184, -13.205], [-12.215, 3.22, -12.998], [-3.071, 5.27, -12.457], [-7.384, 5.926, -12.12], [-10.743, 6.068, -12.06], [-7.29, 3.941, -12.001], [-1.602, 3.898, -11.969], [-4.506, 3.919, -11.947], [-10.794, 4.047, -11.934], [-7.558, 0.028, -10.83], [-1.517, 0.048, -10.74], [-4.673, 0.116, -10.625], [-10.495, 0.166, -10.622], [-7.563, 3.406, -10.211], [-4.546, 3.331, -10.167], [-1.538, 3.331, -10.17], [-10.613, 3.39, -10.164], [-12.136, 2.333, -10.139], [-9.078, 2.373, -10.091], [-6.086, 2.33, -10.026], [-3.04, 2.312, -9.951], [-12.14, 0.43, -9.586], [-3.053, 0.413, -9.574], [-6.072, 0.488, -9.356], [-9.124, 0.527, -9.32], [-1.487, 4.676, -8.898], [-4.571, 4.673, -8.883], [-7.627, 4.67, -8.845], [-10.602, 4.682, -8.837], [-1.504, 0.61, -8.181], [-7.597, 0.652, -8.134], [-10.65, 0.632, -8.102], [-4.555, 0.62, -8.088], [-3.034, 4.857, -7.43], [-6.067, 4.843, -7.411], [-12.165, 4.83, -7.413], [-9.117, 4.785, -7.411], [-12.165, 2.913, -7.225], [-9.126, 2.878, -7.206], [-6.066, 2.92, -7.199], [-3.026, 2.938, -7.19], [-1.526, 1.926, -6.826], [-4.535, 1.969, -6.782], [-10.663, 1.952, -6.772], [-7.584, 1.981, -6.768], [-1.518, 5.198, -6.289], [-10.631, 5.178, -6.29], [-7.607, 5.169, -6.289], [-4.55, 5.19, -6.288], [-10.635, 1.477, -5.035], [-7.595, 1.473, -5.042], [-4.56, 1.48, -5.042], [-1.518, 1.485, -5.062], [-1.519, 4.751, -4.484], [-10.634, 4.751, -4.484], [-7.596, 4.751, -4.484], [-4.557, 4.751, -4.484], [-12.153, 3.757, -4.196], [-9.115, 3.757, -4.196], [-6.076, 3.757, -4.196], [-3.038, 3.757, -4.196], [-12.153, 1.848, -3.866], [-9.115, 1.848, -3.866], [-6.076, 1.848, -3.866], [-3.038, 1.848, -3.866], [-1.519, 6.085, -3.178], [-10.634, 6.085, -3.178], [-7.596, 6.085, -3.178], [-4.557, 6.085, -3.178], [-10.634, 2.013, -2.462], [-7.596, 2.013, -2.462], [-4.557, 2.013, -2.462], [-1.519, 2.013, -2.462], [-10.634, 0.123, -1.775], [-7.596, 0.123, -1.775], [-4.557, 0.123, -1.775], [-1.519, 0.123, -1.775], [-12.153, 4.341, -1.445], [-9.115, 4.341, -1.445], [-6.076, 4.341, -1.445], [-3.038, 4.341, -1.445], [-10.634, 3.348, -1.156], [-7.596, 3.348, -1.156], [-4.557, 3.348, -1.156], [-1.519, 3.348, -1.156], [-12.153, 0.476, -0.616], [-9.115, 0.476, -0.616], [-6.076, 0.476, -0.616], [-3.038, 0.476, -0.616], [-10.634, 2.88, 0.616], [-7.596, 2.88, 0.616], [-4.557, 2.88, 0.616], [-1.519, 2.88, 0.616], [-12.153, 0.008, 1.156], [-9.115, 0.008, 1.156], [-6.076, 0.008, 1.156], [-3.038, 0.008, 1.156], [-12.153, 5.143, 1.445], [-9.115, 5.143, 1.445], [-6.076, 5.143, 1.445], [-3.038, 5.143, 1.445], [-12.153, 3.233, 1.775], [-9.115, 3.233, 1.775], [-6.076, 3.233, 1.775], [-3.038, 3.233, 1.775], [-12.153, 1.343, 2.462], [-9.115, 1.343, 2.462], [-6.076, 1.343, 2.462], [-3.038, 1.343, 2.462], [-10.634, 3.399, 3.178], [-7.596, 3.399, 3.178], [-4.557, 3.399, 3.178], [-1.519, 3.399, 3.178], [-10.634, 1.509, 3.866], [-7.596, 1.509, 3.866], [-4.557, 1.509, 3.866], [-1.519, 1.509, 3.866], [-12.153, 5.727, 4.196], [-9.115, 5.727, 4.196], [-6.076, 5.727, 4.196], [-3.038, 5.727, 4.196], [-10.634, 4.734, 4.484], [-7.596, 4.734, 4.484], [-4.557, 4.734, 4.484], [-1.519, 4.734, 4.484], [-12.152, 1.88, 5.074], [-9.119, 1.871, 5.054], [-6.082, 1.877, 5.038], [-3.031, 1.872, 5.048], [-10.645, 4.292, 6.309], [-7.591, 4.291, 6.274], [-4.56, 4.285, 6.269], [-1.506, 4.283, 6.293], [-6.095, 1.391, 6.774], [-3.028, 1.389, 6.788], [-9.118, 1.392, 6.798], [-12.15, 1.455, 6.837], [-4.564, 0.446, 7.171], [-7.608, 0.414, 7.188], [-10.648, 0.447, 7.232], [-1.497, 0.454, 7.241], [-3.051, 4.652, 7.371], [-9.093, 4.635, 7.402], [-6.085, 4.66, 7.399], [-12.151, 4.645, 7.44], [-6.102, 2.736, 8.083], [-9.104, 2.751, 8.109], [-3.029, 2.728, 8.118], [-12.171, 2.723, 8.285], [-4.558, 4.853, 8.771], [-1.536, 4.79, 8.844], [-7.614, 4.803, 8.853], [-10.719, 4.796, 8.948], [-4.592, 2.865, 9.339], [-10.531, 2.908, 9.438], [-7.538, 2.928, 9.569], [-1.664, 2.98, 9.608], [-4.601, 1.002, 9.983], [-7.611, 1.02, 9.988], [-10.639, 1.074, 10.004], [-13.67, 6.158, 10.009], [-1.59, 1.024, 10.167], [-4.646, 6.061, 10.156], [-7.632, 6.11, 10.17], [-10.637, 6.155, 10.242], [-5.982, 3.31, 10.619], [-3.252, 3.333, 10.666], [-9.089, 3.251, 10.69], [-12.609, 3.146, 11.133], [-1.542, 5.822, 11.854], [-10.624, 5.298, 11.897], [-7.62, 5.513, 11.946], [-4.8, 5.628, 11.983], [-4.662, 3.618, 12.062], [-0.878, 1.476, 12.244], [-8.987, 4.098, 12.436], [-12.315, 4.567, 12.574], [-4.792, 0.193, 13.225], [-6.701, 2.338, 13.5], [-10.902, 2.394, 13.624], [-2.923, 2.248, 13.687], [-8.751, 5.118, 15.161], [-12.901, 5.125, 15.24], [-4.837, 5.099, 15.243], [-6.86, 3.389, 15.86], [-10.916, 3.49, 15.986], [-2.807, 3.502, 16.03], [-4.946, 1.802, 16.877], [-9.0, 1.788, 16.846], [-0.902, 1.821, 16.887], [-7.089, 0.124, 17.654], [-11.132, 0.161, 17.67], [-3.055, 0.142, 17.671], [-6.704, 4.575, 18.496], [-10.746, 4.605, 18.516], [-2.642, 4.635, 18.531], [-8.834, 2.903, 19.323], [-0.732, 2.962, 19.354], [-4.775, 2.924, 19.329], [-6.926, 1.243, 20.137], [-10.982, 1.294, 20.173], [-2.869, 1.273, 20.124], [-10.616, 5.738, 21.037], [-2.465, 5.815, 21.154], [-6.486, 5.74, 21.008]]}, "structure_relaxed_in_r2scan": {"lattice_angstrom": [[-1.519, 6.128, 0.0], [-12.153, 0.0, 0.0], [2.665, -0.273, 36.921]], "species": ["Se", "Se", "Se", "Se", "Se", "Se", "Sc", "Sc", "Sc", "Sc", "Sc", "O", "O", "O", "O", "O", "O", "O", "O", "Ga", "Ga", "Ga", "Ga", "O", "O", "O", "O", "Ga", "Ga", "Ga", "Ga", "O", "O", "O", "O", "O", "O", "O", "O", "Ga", "Ga", "Ga", "Ga", "O", "O", "O", "O", "Ga", "Ga", "Ga", "Ga", "O", "O", "O", "O", "O", "O", "O", "O", "Ga", "Ga", "Ga", "Ga", "O", "O", "O", "O", "Ga", "Ga", "Ga", "Ga", "O", "O", "O", "O", "O", "O", "O", "O", "Ga", "Ga", "Ga", "Ga", "O", "O", "O", "O", "Ga", "Ga", "Ga", "Ga", "O", "O", "O", "O", "O", "O", "O", "O", "Ga", "Ga", "Ga", "Ga", "O", "O", "O", "O", "Ga", "Ga", "Ga", "Ga", "O", "O", "O", "O", "O", "O", "O", "O", "Ga", "Ga", "Ga", "Ga", "O", "O", "O", "O", "Ga", "Ga", "Ga", "Ga", "O", "O", "O", "O", "O", "O", "O", "O", "Ga", "Ga", "Ga", "Ga", "O", "O", "O", "O", "Ga", "Ga", "Ga", "Ga", "O", "O", "O", "O", "O", "O", "O", "O", "Ga", "Ga", "Ga", "Ga", "O", "O", "O", "Ga", "O", "Ga", "Ga", "Ga", "O", "O", "O", "O", "O", "O", "O", "O", "Sc", "Sc", "Sc", "Sc", "Sc", "Se", "Se", "Se", "Se", "Se", "Se", "Sc", "Sc", "Sc", "Se", "Se", "Se", "Sc", "Sc", "Sc", "Se", "Se", "Se", "Sc", "Sc", "Sc", "Se", "Se", "Se", "Sc", "Sc", "Sc"], "cartesian_positions_angstrom": [[-7.158, 4.399, -15.208], [-11.258, 4.381, -15.204], [-3.255, 4.306, -15.095], [-7.561, 1.196, -13.7], [-3.748, 0.989, -13.468], [-11.619, 0.775, -13.458], [-5.752, 3.176, -13.271], [-12.264, 3.257, -13.066], [-3.076, 5.307, -12.483], [-7.321, 5.906, -12.211], [-10.776, 6.052, -12.108], [-7.242, 3.943, -11.983], [-1.608, 3.922, -11.933], [-4.502, 3.96, -11.907], [-10.844, 4.037, -11.914], [-7.599, 0.031, -10.762], [-1.524, 0.059, -10.708], [-4.69, 0.118, -10.614], [-10.494, 0.165, -10.607], [-7.561, 3.406, -10.242], [-4.554, 3.332, -10.174], [-1.544, 3.329, -10.179], [-10.627, 3.38, -10.182], [-12.147, 2.335, -10.035], [-9.082, 2.392, -10.049], [-6.088, 2.34, -9.959], [-3.048, 2.32, -9.904], [-12.137, 0.427, -9.609], [-3.068, 0.415, -9.608], [-6.103, 0.474, -9.403], [-9.093, 0.511, -9.367], [-1.494, 4.673, -8.873], [-4.574, 4.674, -8.859], [-7.625, 4.657, -8.826], [-10.612, 4.658, -8.812], [-1.508, 0.607, -8.148], [-7.598, 0.637, -8.106], [-10.623, 0.62, -8.086], [-4.575, 0.613, -8.076], [-3.035, 4.866, -7.448], [-6.072, 4.851, -7.431], [-12.158, 4.836, -7.431], [-9.117, 4.788, -7.426], [-12.162, 2.922, -7.148], [-9.122, 2.891, -7.136], [-6.068, 2.934, -7.13], [-3.029, 2.948, -7.13], [-1.526, 1.926, -6.828], [-4.54, 1.962, -6.795], [-10.657, 1.941, -6.782], [-7.582, 1.971, -6.776], [-1.516, 5.196, -6.275], [-10.628, 5.18, -6.272], [-7.608, 5.174, -6.273], [-4.553, 5.193, -6.273], [-10.635, 1.488, -5.018], [-7.594, 1.485, -5.023], [-4.558, 1.494, -5.026], [-1.519, 1.497, -5.04], [-1.519, 4.751, -4.484], [-10.634, 4.751, -4.484], [-7.596, 4.751, -4.484], [-4.557, 4.751, -4.484], [-12.153, 3.757, -4.196], [-9.115, 3.757, -4.196], [-6.076, 3.757, -4.196], [-3.038, 3.757, -4.196], [-12.153, 1.848, -3.866], [-9.115, 1.848, -3.866], [-6.076, 1.848, -3.866], [-3.038, 1.848, -3.866], [-1.519, 6.085, -3.178], [-10.634, 6.085, -3.178], [-7.596, 6.085, -3.178], [-4.557, 6.085, -3.178], [-10.634, 2.013, -2.462], [-7.596, 2.013, -2.462], [-4.557, 2.013, -2.462], [-1.519, 2.013, -2.462], [-10.634, 0.123, -1.775], [-7.596, 0.123, -1.775], [-4.557, 0.123, -1.775], [-1.519, 0.123, -1.775], [-12.153, 4.341, -1.445], [-9.115, 4.341, -1.445], [-6.076, 4.341, -1.445], [-3.038, 4.341, -1.445], [-10.634, 3.348, -1.156], [-7.596, 3.348, -1.156], [-4.557, 3.348, -1.156], [-1.519, 3.348, -1.156], [-12.153, 0.476, -0.616], [-9.115, 0.476, -0.616], [-6.076, 0.476, -0.616], [-3.038, 0.476, -0.616], [-10.634, 2.88, 0.616], [-7.596, 2.88, 0.616], [-4.557, 2.88, 0.616], [-1.519, 2.88, 0.616], [-12.153, 0.008, 1.156], [-9.115, 0.008, 1.156], [-6.076, 0.008, 1.156], [-3.038, 0.008, 1.156], [-12.153, 5.143, 1.445], [-9.115, 5.143, 1.445], [-6.076, 5.143, 1.445], [-3.038, 5.143, 1.445], [-12.153, 3.233, 1.775], [-9.115, 3.233, 1.775], [-6.076, 3.233, 1.775], [-3.038, 3.233, 1.775], [-12.153, 1.343, 2.462], [-9.115, 1.343, 2.462], [-6.076, 1.343, 2.462], [-3.038, 1.343, 2.462], [-10.634, 3.399, 3.178], [-7.596, 3.399, 3.178], [-4.557, 3.399, 3.178], [-1.519, 3.399, 3.178], [-10.634, 1.509, 3.866], [-7.596, 1.509, 3.866], [-4.557, 1.509, 3.866], [-1.519, 1.509, 3.866], [-12.153, 5.727, 4.196], [-9.115, 5.727, 4.196], [-6.076, 5.727, 4.196], [-3.038, 5.727, 4.196], [-10.634, 4.734, 4.484], [-7.596, 4.734, 4.484], [-4.557, 4.734, 4.484], [-1.519, 4.734, 4.484], [-12.153, 1.865, 5.052], [-9.118, 1.855, 5.038], [-6.082, 1.866, 5.018], [-3.034, 1.859, 5.03], [-10.648, 4.291, 6.292], [-7.6, 4.291, 6.264], [-4.563, 4.284, 6.255], [-1.514, 4.279, 6.278], [-6.102, 1.394, 6.779], [-3.034, 1.391, 6.795], [-9.127, 1.397, 6.812], [-12.15, 1.457, 6.841], [-4.571, 0.433, 7.101], [-7.613, 0.406, 7.137], [-10.653, 0.427, 7.174], [-1.501, 0.447, 7.189], [-3.057, 4.642, 7.389], [-9.103, 4.626, 7.429], [-6.092, 4.655, 7.418], [-12.154, 4.627, 7.454], [-6.101, 2.74, 8.063], [-9.126, 2.747, 8.106], [-3.041, 2.731, 8.104], [-12.168, 2.731, 8.257], [-4.567, 4.866, 8.757], [-1.546, 4.784, 8.829], [-7.616, 4.805, 8.838], [-10.71, 4.8, 8.925], [-4.601, 2.864, 9.356], [-10.551, 2.913, 9.485], [-7.546, 2.928, 9.611], [-1.681, 2.98, 9.655], [-4.604, 0.99, 9.912], [-7.617, 1.013, 9.948], [-10.646, 1.058, 9.969], [-13.686, 6.148, 10.012], [-1.596, 1.024, 10.161], [-4.652, 6.06, 10.189], [-7.633, 6.115, 10.181], [-10.643, 6.157, 10.256], [-5.978, 3.297, 10.6], [-3.27, 3.348, 10.648], [-9.095, 3.255, 10.686], [-12.563, 3.143, 11.088], [-1.54, 5.794, 11.831], [-10.622, 5.292, 11.882], [-7.632, 5.504, 11.92], [-4.861, 5.608, 11.971], [-4.671, 3.62, 12.121], [-0.794, 1.479, 12.278], [-8.979, 4.09, 12.485], [-12.298, 4.571, 12.623], [-4.866, 0.172, 13.302], [-6.685, 2.354, 13.464], [-10.881, 2.409, 13.596], [-2.898, 2.217, 13.648], [-8.664, 5.159, 15.086], [-12.888, 5.145, 15.202], [-4.802, 5.092, 15.188], [-6.817, 3.411, 15.922], [-10.882, 3.534, 16.029], [-2.758, 3.521, 16.025], [-4.893, 1.788, 16.822], [-8.966, 1.787, 16.755], [-0.858, 1.813, 16.816], [-7.106, 0.103, 17.646], [-11.078, 0.193, 17.67], [-2.994, 0.139, 17.644], [-6.689, 4.58, 18.428], [-10.729, 4.608, 18.47], [-2.616, 4.627, 18.498], [-8.846, 2.888, 19.244], [-0.686, 2.972, 19.272], [-4.809, 2.914, 19.277], [-6.932, 1.262, 20.112], [-10.977, 1.311, 20.178], [-2.878, 1.29, 20.094], [-10.615, 5.714, 20.9], [-2.46, 5.791, 20.995], [-6.491, 5.727, 20.888]]}}], "notes_on_the_results": {"notes": ["in cell 1 one or more of the contact's atoms have at least four O neighbours, as in their oxide, which the mixed layer's thickness can miss; the barrier is that of this reacted interface", "in cells 1 and 2 the two interfaces together hold much more O than the semiconductor's formula gives, as the search could add and remove atoms; a real contact with less O to draw on could have another barrier", "at electron barriers under 0.31 eV the Fermi level is inside r²SCAN's own conduction band, whose electrons may hold the barrier up", "a negative interface energy may mean that the two crystals gain by reacting, or may come from where a free chemical potential was put in its range. The barrier is that of the arrangements found, and another search could give a different one", "the search could add or remove atoms at the chemical potentials given, as if from a reservoir, and the interface energy includes what that gained; had the two crystals been their only source, with pure elements left over, the same cells would give −1.09 J/m², or less if those elements reacted in turn", "the valence edge is the highest level on the k-mesh, without spin–orbit coupling, so the gap and the hole barrier may be a little over this method's converged values"]}, "run_times": ["structure search with the learned potential PET-MAD, 3 runs (211 to 217 atoms): 779 to 1,006 s each on 16 vCPUs (AMD EPYC, Intel Xeon).", "r²SCAN relaxation, 2 runs (211 to 217 atoms): 326 to 537 s each on 16 vCPUs (AMD EPYC).", "r²SCAN single point (217 atoms): 1,264 s on 16 vCPUs (Intel Xeon).", "r²SCAN single point (211 atoms): 245 s on 16 vCPUs (Intel Xeon)."]}